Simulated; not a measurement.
{"property": "how strain changes a hop's barrier", "host": "bixbyite Y2O3", "formula": "Y2O3", "defect": "an interstitial Si", "symbol": "Si_i", "method": "Plane-wave PAW DFT, in a supercell of 160 sites with one k-point away from Γ, Gaussian smearing of 0.01 eV and no symmetry, at 0 K and without vibrations, dispersion or spin–orbit coupling. The starts are the lowest form and the highest saddle of the lowest path for long-range travel that a search with elastic bands had found in r²SCAN, without strain and with an older build. r²SCAN relaxed the atoms to 0.005 eV/Å without strain, and to 0.01 at each strain of the series. The saddle, to twice those forces, came from a minimum-mode search that tested its curvature and order once but not its ends, and was mostly followed by relaxations across that mode and our own Newton steps along it. HSE06 and PBEsol each moved the atoms again, without strain. Each method has its own lattice and elastic constants, and its cutoff's middle is 570 eV in r²SCAN, 510 eV in HSE06 and 510 eV in PBEsol. Each relaxed cell was searched for lower electronic states. A strained one starts from the unstrained structure and magnetic order, so another form may come lower under strain. Dipoles come from the stress less the perfect supercell's, averaged over the defect's own symmetry. Charged formation energies have Kumagai and Oba's correction, with r²SCAN's static permittivity and its slope in the strain. Their dipoles take the band edge's own slope, in place of the program's estimated offset. A barrier is a plain difference of energies.", "known_error": "This kind missed its check against measurements. The main methods missed five measured migration volumes, all small, by 93% of their mean size on average. Only one was in a host with a gap, germanium, where r²SCAN has the right sign but over twice the size. No saddle's anisotropy was checked. A migration volume can depend on the supercell's size, mostly in oxides and Ge. In r²SCAN a larger supercell changed 13 of 77 migration volumes by over 10% and 0.5 Å³, with a median of 19% among those. Ten of them were among the 32 in oxides, and two among the five in Ge.", "definitions": "Strain and stress are positive in tension. The conventional cell's a lies along x and its b in the plane of x and y, and tensors are listed as xx, yy, zz, yz, xz and xy. The elastic dipole is minus the formation energy's slope in the strain, with the atoms' chemical potentials fixed. The relaxation volume is that energy's slope in the pressure, where 1 Å³ is 6.24 meV/GPa. It's the crystal's change of volume at a fixed number of sites. An atom's listed neighbours are only its nearest, and may leave out bonds that are over about a tenth longer. A charged defect's values depend on where its electrons go, and have the Fermi level tied to the valence band's top unless they name the conduction band. Where a strain splits either edge, dipoles and slopes take its mean. The barrier is the saddle's energy over the lowest form's, which needn't lie beside it, and leaves out the defect's formation. The migration dipole is the saddle's less the mean over the lowest form's orientations, and a positive migration volume means that pressure raises the barrier. Under biaxial strain the crystal is a film on the named plane with a free face, and under uniaxial stress a bar along the named direction with free sides, both by linear elasticity. Slopes are for the printed orientation under each equivalent plane or direction. The series takes at each sign the one that lowers the energy most, as if the defect could turn, and does so for the form and the saddle separately, so it gives the easiest copy of this hop, which needn't be enough for long-range travel. The barrier's slopes hold only while a strain splits the lowest form's orientations by less than kT.", "notes": ["This charge needn't be the stable one at a given Fermi level.", "In r²SCAN the correction for the charge's images gives +5 Å³ of the relaxation volume of the saddle, which is less sure for that."], "host_crystal": {"space_group": "Ia-3", "a_b_c_Å": {"r²SCAN": [10.609, 10.609, 10.609], "HSE06": [10.587, 10.587, 10.587], "PBEsol": [10.544, 10.544, 10.544]}, "volume_per_atom_Å3": {"r²SCAN": 14.93, "HSE06": 14.83, "PBEsol": 14.65}, "bulk_modulus_GPa": {"r²SCAN": 149, "HSE06": 149, "PBEsol": 149}, "elastic_constants_in_r²SCAN_GPa": {"C11": 223, "C12": 112, "C44": 75}, "band_gap_eV": {"r²SCAN": 4.67, "HSE06": 5.69, "PBEsol": 4.12}, "gap_under_pressure_meV_per_GPa": {"r²SCAN": 27.2, "HSE06": 28.9, "PBEsol": 25.6}}, "lowest_form": {"charge": 4, "net_spin_μB": 0, "structure_in_r²SCAN": {"point_group_within_0.1_Å": "2", "in_words": "One Si lies between the sites, with 4 O at 1.63 Å. The host's other largest moves are O by 0.84 Å, O by 0.84 Å, Y by 0.33 Å and Y by 0.31 Å.", "nearest_atoms_Å": ["Si 0.00 0.00 0.00", "O 1.02 0.88 0.93", "O -1.02 0.88 -0.93", "O -0.91 -0.92 0.99", "O 0.91 -0.92 -0.99", "Y 0.00 -2.89 0.00", "Y 0.13 0.53 -2.91"]}, "Bader_charges_and_volumes_in_r²SCAN": "Si +3.29 e and 2.7 Å³; the perfect host's O -1.47 e and 16.2 Å³; the perfect host's Y +2.21 e and 12.9 Å³", "elastic_dipole_eV": {"r²SCAN": [21.7, 19.8, 19.2, 0.0, -1.8, 0.0], "HSE06": [22.0, 19.9, 19.5, 0.0, -1.8, 0.0], "PBEsol": [21.4, 19.8, 19.2, 0.0, -1.8, 0.0]}, "relaxation_volume_Å3": {"r²SCAN": 21.8, "HSE06": 22.0, "PBEsol": 21.7}, "relaxation_volume_with_the_Fermi_level_at_the_conduction_band_Å3": {"r²SCAN": 39.2, "HSE06": 40.6, "PBEsol": 38.1}}, "saddle": {"charge": 4, "net_spin_μB": 0, "structure_in_r²SCAN": {"point_group_within_0.1_Å": "1", "in_words": "One Si lies between the sites, with 3 O at 1.57 to 1.59 Å. The host's other largest moves are Y by 0.73 Å, O by 0.58 Å, O by 0.52 Å and Y by 0.38 Å.", "nearest_atoms_Å": ["Si 0.00 0.00 0.00", "O -0.46 0.63 -1.37", "O -0.41 -1.42 0.56", "O 1.38 0.49 0.61", "Y -2.40 -0.92 -1.09", "Y 0.83 -0.64 2.62"]}, "Bader_charges_and_volumes_in_r²SCAN": "Si +3.12 e and 4.3 Å³", "elastic_dipole_eV": {"r²SCAN": [12.3, 17.4, 18.2, -3.5, 3.1, 4.4], "HSE06": [12.7, 18.0, 18.8, -3.3, 3.4, 4.6], "PBEsol": [12.8, 17.0, 18.0, -3.6, 3.0, 4.2]}, "relaxation_volume_Å3": {"r²SCAN": 17.2, "HSE06": 17.7, "PBEsol": 17.2}, "relaxation_volume_with_the_Fermi_level_at_the_conduction_band_Å3": {"r²SCAN": 34.6, "HSE06": 36.3, "PBEsol": 33.6}}, "hop": {"largest_moves_between_its_ends": "Si by (1.4, -0.8, -0.3) Å, O by (1.0, -0.4, -0.1) Å and O by (-0.4, 0.5, 0.6) Å", "barrier_eV": {"r²SCAN": 2.98, "HSE06": 3.17, "PBEsol": 2.8}, "migration_dipole_eV": {"r²SCAN": [-8.0, -2.9, -2.0, -3.5, 3.1, 4.4], "HSE06": [-7.8, -2.5, -1.7, -3.3, 3.4, 4.6], "PBEsol": [-7.4, -3.1, -2.1, -3.6, 3.0, 4.2]}, "migration_volume_Å3": {"r²SCAN": -4.6, "HSE06": -4.3, "PBEsol": -4.5}, "slopes_of_the_barrier": {"meV_per_%_of_biaxial_strain": {"(0 0 1)": {"r²SCAN": 88, "HSE06": 86, "PBEsol": 83}, "(0 1 0)": {"r²SCAN": 71, "HSE06": 71, "PBEsol": 63}, "(1 0 0)": {"r²SCAN": -31, "HSE06": -35, "PBEsol": -23}}, "meV_per_%_of_strain_under_uniaxial_stress": {"[1 1 0]": {"r²SCAN": -18, "HSE06": -20, "PBEsol": -17}, "[1 -1 0]": {"r²SCAN": 88, "HSE06": 90, "PBEsol": 84}, "[1 0 -1]": {"r²SCAN": 66, "HSE06": 69, "PBEsol": 62}, "[1 0 1]": {"r²SCAN": -8, "HSE06": -13, "PBEsol": -11}, "[0 1 -1]": {"r²SCAN": -54, "HSE06": -54, "PBEsol": -52}, "[0 1 1]": {"r²SCAN": 29, "HSE06": 25, "PBEsol": 34}}}, "classical_rates_with_an_assumed_prefactor_of_1e13_per_s": {"at_400_°C": {"log10_of_hops_per_s": {"r²SCAN": -9.3, "HSE06": -10.7, "PBEsol": -7.9}, "factor_at_1_GPa_of_pressure": {"r²SCAN": 1.6, "HSE06": 1.6, "PBEsol": 1.6}, "range_of_the_methods_in_decades": 2.8}}}, "agreement_of_the_methods": "Each of the defect's volumes and slopes has 3 methods. Of the 14 that aren't close to zero, they agree on every sign, and their range is a median 7% of the largest size.", "series_in_r²SCAN": {"hydrostatic_pressure": {"volume_change_%": [-1.5, 0.0, 1.5], "pressure_GPa": [2.31, 0.0, -2.16], "lowest_form": {"mean_distance_from_Si_to_its_4_nearest_O_Å": [1.63, 1.63, 1.632]}, "saddle": {"mean_distance_from_Si_to_its_3_nearest_O_Å": [1.577, 1.578, 1.58]}, "barrier_eV": [2.912, 2.978, 3.04]}, "biaxial_strain_on_(0 0 1)_unless_another_is_named": {"strain_%": [-2.0, -1.0, 0.0, 1.0, 2.0], "stress_GPa": [-4.7, -2.29, 0.0, 2.16, 4.2], "volume_change_per_unit_strain": 0.99, "lowest_form": {"plane": ["(1 0 0)", "(1 0 0)", null, "(0 0 1)", "(0 0 1)"], "mean_distance_from_Si_to_its_4_nearest_O_Å": [1.629, 1.63, 1.63, 1.631, 1.632]}, "saddle": {"plane": ["(0 0 1)", "(0 0 1)", null, "(1 0 0)", "(1 0 0)"], "mean_distance_from_Si_to_its_3_nearest_O_Å": [1.575, 1.577, 1.578, 1.577, 1.577]}, "barrier_eV": [2.815, 2.909, 2.978, 2.956, 2.91]}, "uniaxial_stress_along_[1 1 0]_unless_another_is_named": {"strain_%": [-1.0, 0.0, 1.0], "stress_GPa": [-1.81, 0.0, 1.76], "volume_change_per_unit_strain": 0.4, "lowest_form": {"direction": ["[1 0 1]", null, "[1 0 -1]"], "mean_distance_from_Si_to_its_4_nearest_O_Å": [1.631, 1.63, 1.631]}, "saddle": {"direction": ["[1 -1 0]", null, "[0 1 -1]"], "mean_distance_from_Si_to_its_3_nearest_O_Å": [1.578, 1.578, 1.579]}, "barrier_eV": [2.907, 2.978, 2.941]}}, "run_times": ["r²SCAN relaxation and search for lower states of the perfect supercell, in the DFT code (160 atoms): 117 s on 16 vCPUs (AMD EPYC).", "r²SCAN relaxation and search for lower states, in the DFT code (161 atoms): 498 s on 16 vCPUs (Intel Xeon).", "r²SCAN relaxations and searches for lower states under strain of the perfect supercell, in the DFT code, 7 runs (160 atoms): 205 to 550 s each on 16 vCPUs (AMD EPYC).", "r²SCAN relaxations and searches for lower states under strain, in the DFT code (161 atoms): 1,126 s on 16 vCPUs (AMD EPYC).", "r²SCAN saddle search and search for lower states, in the DFT code (161 atoms): 1,469 s on 16 vCPUs (Intel Xeon).", "r²SCAN saddle searches and searches for lower states under strain, in the DFT code (161 atoms): 2,658 s on 16 vCPUs (Intel Xeon 6975P-C).", "HSE06 relaxation and search for lower states of the perfect supercell, in the DFT code (160 atoms): 39 s on one H200.", "HSE06 relaxation and search for lower states, in the DFT code (161 atoms): 2,683 s on 16 vCPUs (AMD EPYC 9755).", "HSE06 saddle search and search for lower states, in the DFT code (161 atoms): 2,128 s on 16 vCPUs (AMD EPYC).", "PBEsol relaxation and search for lower states of the perfect supercell, in the DFT code (160 atoms): 136 s on 8 vCPUs (AMD EPYC).", "PBEsol relaxation and search for lower states, in the DFT code (161 atoms): 178 s on 8 vCPUs (Intel Xeon).", "PBEsol saddle search and search for lower states, in the DFT code (161 atoms): 304 s on 8 vCPUs (Intel Xeon)."]}